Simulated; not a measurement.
{"formula": "La4Al", "space_group": "I4/m", "property": "electric field gradients and quadrupole couplings", "method": {"name": "r²SCAN", "program": "dft", "known_error": "In our tests on 74 crystals, 83 quadrupole couplings of various elements lay typically 10% from the measured ones, and within 25% four times in five, though small ones can be far off."}, "notes": ["The gradients are for atoms at rest. Vzz is the tensor's principal value of largest size. A coupling is the size of eQVzz/h, for the isotope's tabulated quadrupole moment Q (Stone, IAEA, INDC(NDS)-0833, 2021)."], "caution": "Some of these results are doubtful; see the notes after them.", "structure": {"cell": {"a": 8.034, "c": 4.925}, "sites": [["La", "8h", 0.2055, 0.3815, 0], ["Al", "2a", 0, 0, 0]], "relaxed_in": "r²SCAN", "starting_structure": "a guess, made by putting other elements into a known structure and scaling its cell"}, "values": {"sites": {"La": {"Vzz_1e21_V_per_m2": -12.4, "asymmetry": 0.44, "isotope": "139La", "quadrupole_coupling_size_MHz": 61.6, "highest_NQR_line_MHz": 12.9}, "Al": {"Vzz_1e21_V_per_m2": -0.16, "asymmetry": 0.0, "Vzz_axis": "along c", "isotope": "27Al", "quadrupole_coupling_size_MHz": 0.57, "highest_NQR_line_MHz": 0.171}}}, "ground_state": {"method": "r²SCAN", "program": "dft", "energy_above_hull_meV_per_atom": 51, "magnetic_order": "none"}, "notes_on_the_results": {"notes": ["By Löwdin's projections, Al's p orbital along the axis of Vzz holds 0.76 electrons, and the two across it 0.73 each on average. These counts move charge from anions to cations, so they compare only between sites with like neighbours, and to about 0.03 electron. In our tests an imbalance of under 0.2 electron followed the gradient poorly.", "At La, a coarser mesh of k-points may change the gradient by up to a quarter, or by 0.04 × 10²¹ V/m² where it is small."]}, "run_times": {"this_property": ["r²SCAN single point with electric field gradients (5 atoms, 2,592 k-points): 18 s on 16 vCPUs (Intel Xeon).", "r²SCAN single point with electric field gradients (5 atoms, 1,215 k-points): 31 s on 4 vCPUs (Intel Xeon).", "r²SCAN single point (5 atoms, 648 k-points): 23 s on 4 vCPUs (Intel Xeon).", "Together these used 8.4 vCPU-minutes."]}}